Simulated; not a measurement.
{"formula": "CaTi2O4", "space_group": "Pmmn", "property": "band gap and magnetic moments under pressure", "method": {"name": "r²SCAN+U (U = 1.4 eV on Ti), from cells of slightly less and more volume with the shape and atoms relaxed, at 0 K", "program": "dft", "known_error": "In our tests of r²SCAN on nine mostly stiff crystals without moments, the gap's dE/d ln V was on average 1.0 eV from the measured one and its dE/dP 7 meV per GPa, though a soft crystal's error per GPa can be many times that, and those tests say nothing of a magnet's slopes."}, "notes": ["The remaining notes are on the crystal's structure and ground state.", "r²SCAN+U can choose the wrong magnetic order, or give one to a crystal that really has none.", "A U can give moments to a compound with one d electron that really has none, as it does the metal SrVO₃, and VO₂, whose ions really pair."], "structure": {"origin_choice": 2, "cell": {"a": 6.039, "b": 11.077, "c": 5.236}, "sites": [["Ca", "2a", 0.25, 0.25, 0.1575], ["Ca", "2b", 0.25, 0.75, 0.4801], ["Ti", "4c", 0, 0, 0], ["Ti", "4e", 0.25, 0.0154, 0.5191], ["O", "4e", 0.25, 0.1033, 0.8403], ["O", "4e", 0.25, 0.5848, 0.181], ["O", "8g", 0.0043, 0.6053, 0.6677]], "relaxed_in": "r²SCAN+U (U = 1.4 eV on Ti)", "starting_structure": "a calculated one from the Alexandria database"}, "values": {"gap_slope_with_pressure_meV_per_GPa": -30.9, "gap_slope_with_log_volume_eV": 3.85, "least_direct_gap_slope_with_log_volume_eV": 1.27, "log_moment_slope_with_log_volume": 0.33, "hydrostatic_bulk_modulus_GPa": 125}, "ground_state": {"method": "r²SCAN+U", "program": "dft", "energy_above_hull_meV_per_atom": 55, "band_gap_eV": 1.2, "magnetic_order": "antiferromagnetic"}, "notes_on_the_results": {"notes": ["With 2% less and more volume (steps of 0.02 in ln V), and the shape and atoms relaxed, in the same magnetic order, the pressure changes by +2.60 and −2.38 GPa, which is a bulk modulus of 125 GPa. Each 1% of volume changes a by 0.34%, b by 0.36% and c by 0.30%.", "The r²SCAN+U gap changes by −78 meV when squeezed and by +76 meV when stretched, so dE/d ln V is 3.85 eV and dE/dP is −30.9 meV per GPa.", "The least direct gap changes by −26 meV when squeezed and by +24 meV when stretched, so its dE/d ln V is 1.27 eV and its dE/dP is −10.2 meV per GPa.", "The integral of the spin density's size, which is 0.28 μB per atom, changes by −0.67% when squeezed and by +0.63% when stretched, so d ln m/d ln V is 0.33.", "The remaining notes are on the crystal's structure and ground state.", "The crystal lies 55 meV per atom above another structure of this formula, a measured one (COD 1008153) in space group Cmcm."]}, "run_times": {"this_property": ["r²SCAN+U relaxation in a fixed cell, 6 runs (56 atoms, 54 k-points, spin-polarised): from 43 s (2 steps) to 2.2 min (4 steps) on 16 vCPUs, summing to 8.0 min.", "r²SCAN+U single point with band energies, 3 runs (56 atoms, 54 k-points, bands at 70 k-points, spin-polarised): 1.9 min each on 16 vCPUs (AMD EPYC), summing to 5.8 min.", "Together these used 3.7 vCPU-hours."]}}